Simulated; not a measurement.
{"formula": "ZrTiSb2", "space_group": "P2_1", "property": "relaxed structure and formation energy", "method": {"name": "r²SCAN", "program": "dft", "known_error": "On compounds other than oxides and halides in our tests, it missed measured formation enthalpies by 0.06 eV per atom and volumes by 1.6% on average. Its competing phases and elements may have used any of our builds. Put on one zero, their energies agreed within 0.13 meV per atom in nine of ten, but about one magnetic run in fifty ended in another state."}, "notes": ["A learned potential took the relaxation's first steps, and DFT finished it. No distortion of lower symmetry was looked for, except any that an order of spins or orbitals brings, so the crystal may be unstable against one.", "The values with spin–orbit coupling rest on a further run, with no atom moved. All the others leave it out.", "The hull is built from a list of measured and predicted phases of these elements, in the same method. Most of those were relaxed by a learned potential and then loosely by DFT, which in a few left the potential's cell as it was.", "In our tests the cohesive energies of 22 transition metals missed by 0.4 eV per atom on average, and a compound carries its elements' errors in proportion.", "The states at the Fermi level are averaged over about 0.1 eV.", "A label such as Sb1 counts that element's sites, in the structure's order.", "The formation energy is relative to ω-Zr (lower in r²SCAN than its usual form), ω-Ti (lower in r²SCAN than its usual form) and rhombohedral Sb.", "Our list of phases has no other structure of this formula, so none was compared."], "values": {"formation_energy_eV_per_atom": -0.643, "energy_above_hull_meV_per_atom": 49, "cohesive_energy_eV_per_atom": 4.51, "band_gap_eV": 0.0, "states_at_fermi_level_per_eV_per_atom": 0.49, "unenhanced_sommerfeld_coefficient_mJ_per_K2_per_mol_of_atoms": 1.16, "density_g_per_cm3": 7.45, "volume_Å3_per_atom": 21.33, "magnetic_order": "none", "formation_energy_with_spin_orbit_eV_per_atom": -0.642, "band_gap_with_spin_orbit_eV": 0.0, "states_at_fermi_level_with_spin_orbit_per_eV_per_atom": 0.49, "dimensions_of_bonding": 3, "is_polar": true, "nearest_neighbours_Å": {"Ti–Sb": 2.83, "Zr–Sb": 2.9}, "neighbours": {"Zr": "7 Sb at 2.90 to 3.09 Å, 4 Ti (1 at 3.38, 2 at 3.40 and 1 at 3.42 Å) and 2 Zr at 3.42 Å", "Ti": "7 Sb at 2.83 to 3.09 Å, 4 Zr (1 at 3.38, 2 at 3.40 and 1 at 3.42 Å) and 2 Ti at 3.42 Å", "Sb1": "4 Ti at 2.88 to 3.09 Å, 3 Zr (1 at 2.90, 1 at 2.92 and 1 at 3.09 Å) and 6 Sb at 3.37 to 3.48 Å", "Sb2": "3 Ti (1 at 2.83, 1 at 2.93 and 1 at 3.05 Å), 4 Zr at 2.92 to 3.07 Å and 6 Sb at 3.37 to 3.48 Å"}, "lowest_mixture_of_other_formulas": [{"formula": "ZrTi6Sb6", "space_group": "P6/mmm", "share_of_atoms": 0.542, "formation_energy_eV_per_atom": -0.629, "structure_is_by_analogy": true}, {"formula": "ZrSb", "space_group": "Cmcm", "share_of_atoms": 0.312, "formation_energy_eV_per_atom": -0.814, "structure_is_from": "the Materials Project"}, {"formula": "Zr5Sb9", "space_group": "P4/n", "share_of_atoms": 0.146, "formation_energy_eV_per_atom": -0.663, "structure_is_by_analogy": true}], "energy_above_that_mixture_meV_per_atom": 49}, "structure": {"cell": {"a": 5.541, "b": 5.554, "c": 5.546, "beta": 90.37}, "sites": [["Zr", "2a", 0.144, 0, 0.1079], ["Ti", "2a", 0.3581, 0.2835, 0.6096], ["Sb", "2a", 0.164, 0.7984, 0.59], ["Sb", "2a", 0.3464, 0.4848, 0.0976]], "relaxed_in": "r²SCAN", "before_relaxation": {"source": "a calculated one from the Open Quantum Materials Database", "space_group": "P2_1", "cell": {"a": 5.554, "b": 5.561, "c": 5.555, "beta": 90.54}, "sites": [["Zr", "2a", 0.1438, 0, 0.1075], ["Ti", "2a", 0.3585, 0.2839, 0.6088], ["Sb", "2a", 0.1631, 0.7976, 0.5903], ["Sb", "2a", 0.3477, 0.485, 0.0982]]}}, "notes_on_the_results": {"notes": ["The relaxed crystal is itself among the listed phases, one from OQMD.", "No lower state came from starting with parallel or opposed spins."]}, "run_times": {"relaxation_and_ground_state": ["The learned potential PET-MAD, first guess at the structure, which DFT may not use (8 atoms): 11 s on 4 vCPUs (AMD EPYC).", "r²SCAN single point, 7 runs (8 atoms): from 17 s (200 k-points, light settings) to 37 s (200 k-points, spin-polarised, light settings) on 4 vCPUs (AMD EPYC), summing to 3.0 min.", "r²SCAN single point, 6 runs: from 16 s (8 atoms, 540 k-points) to 26 s (16 atoms, 120 k-points, spin-polarised, light settings) on 16 vCPUs (AMD EPYC), summing to 2.0 min.", "r²SCAN relaxation (8 atoms, 250 k-points, 5 steps): 17 s on 16 vCPUs (AMD EPYC).", "r²SCAN single point with band energies (8 atoms, 250 k-points, bands at 334 k-points): 18 s on 16 vCPUs (AMD EPYC).", "r²SCAN single point with density of states (8 atoms, 108 k-points, 864-point k-mesh for the density of states): 12 s on 16 vCPUs (AMD EPYC).", "r²SCAN+SOC single point with density of states (8 atoms, 108 k-points, 864-point k-mesh for the density of states): 48 s on 16 vCPUs (AMD EPYC).", "Together these used 71 vCPU-minutes."]}}